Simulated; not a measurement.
{"formula": "PdAu3", "space_group": "Pmmn", "property": "optical response and colour of a metal", "method": {"name": "r²SCAN", "program": "dft", "known_error": "In our tests on 21 metals, its reflectance near 633 nm missed the measured one by 4 percentage points in the median, but by 19 to 28 in copper, TiN and AuAl₂, and in an earlier test by 38 in VN."}, "notes": ["The spectrum is that of independent particles, without local fields or spin–orbit coupling. The free electrons' damping isn't calculated, but taken as 0.1 eV. The transitions between bands are smeared by 0.1 eV, and their lifetimes, which would smooth peaks and dips, are left out.", "A reflectance is a flat surface's at normal incidence, and the colour is that of its mirror reflection in daylight. They and ε are means over polarisations. The film is free-standing and has that mean ε, and the sunlight is AM1.5G. The sphere is far smaller than the wavelength, and a value for a range is a mean over photon energy.", "r²SCAN puts the filled d bands of Au too high, so any transitions from them begin too low, in a true metal by some tenths of an eV.", "The lowest plasmon is taken as the first energy at which ε₁ rises through zero with an ε₂ under 2, or under 5 if that zero is sharp. The strongest peak of energy loss can lie far higher. Over 8 eV ε₁ often grazes zero, so the plasmon can be many eV wide, and another zero could have counted. Its energy hasn't been tested against measurement."], "values": {"unscreened_plasma_energy_of_free_electrons_eV": 6.66, "least_unscreened_plasma_energy_over_polarisations_eV": 6.38, "polarisation_of_plasmon_and_onset": "none, as they are those of the mean ε", "lowest_plasmon_eV": 22.62, "interband_onset_eV": null, "reflectance_percent": {"450 nm": 51, "550 nm": 56, "633 nm": 58, "650 nm": 58}, "permittivity_at_633_nm": {"ε1": -5.5, "ε2": 15}, "interband_ε2": {"0.5 eV": 40, "0.75 eV": 11, "1 eV": 8.4, "1.25 eV": 13, "1.5 eV": 16, "2 eV": 14, "3 eV": 10, "5 eV": 5.0}, "plasmonic_quality_−ε1/ε2_at_633_nm": 0.37, "colour_CIELAB": {"L*": 79, "a*": 0, "b*": 4, "C*": 4}, "sunlight_absorbed_by_an_opaque_piece_percent": 34, "daylight_through_a_10_nm_film_percent": 30, "width_of_hyperbolic_range_eV": 0.0, "absorption_of_a_small_sphere_in_water_um2_per_um3": {"400 to 700 nm": 21, "700 to 1350 nm": 6.2}, "mean_interband_ε2_from_800_to_2500_nm": 14}, "structure": {"origin_choice": 2, "cell": {"a": 4.781, "b": 5.727, "c": 4.926}, "sites": [["Pd", "2a", 0.25, 0.25, 0.1693], ["Au", "2b", 0.25, 0.75, 0.1648], ["Au", "4e", 0.25, 0.5003, 0.6696]], "relaxed_in": "r²SCAN", "starting_structure": "a calculated one from the Open Quantum Materials Database"}, "ground_state": {"method": "r²SCAN", "program": "dft", "energy_above_hull_meV_per_atom": 13, "magnetic_order": "none"}, "notes_on_the_results": {"notes": ["The free electrons' plasma energy is 6.66 eV (6.4 along a, 7.0 along b and 6.6 along c). The mean ε₁ first rises through zero at 5.63 eV, but with an ε₂ of 4.4 that is too damped to count as a plasmon. With such a loss a zero counts only if its width is under a fifth of its energy, and this one's width is more than that energy. The lowest zero that is sharp, or has little loss, is the plasmon at 22.62 eV.", "Up to 8 eV, the mean ε₂ of the transitions between bands has a local peak of 16 at 1.6 eV. It is already over 1 at 0.3 eV, the lowest energy that is looked at, so no onset is given. A clear window, in which it stays under 1 just above the plasmon, is looked for only where the plasmon lies under 5 eV.", "At 633 nm, depending on the polarisation, it reflects 55% along a, 60% along b and 57% along c, a contrast of 5 points.", "The absorption of a small sphere of it in water has no strong, clear peak between 0.5 and 5 eV, but rises to 81 μm² per μm³ by 5 eV. The sphere's plasmon needs ε₁ near −3.5 and a small ε₂.", "From 5.45 eV to 5.88 eV, ε₁ is negative for one polarisation and positive for another. But to count as hyperbolic it has to be larger in size than ε₂ in both, and no such range is 0.05 eV wide. Within that stretch it comes nearest at 5.72 eV, where ε is 0.07 + 4.2i along a, 0.30 + 4.3i along b and −0.17 + 4.6i along c.", "The remaining notes are on the crystal's structure and ground state.", "The crystal lies 13 meV per atom above another structure of this formula, one built by analogy with a form of PdCu₃, in space group P4/mmm."]}, "run_times": {"this_property": ["r²SCAN single point with independent-particle optics (8 atoms, 480 k-points, 240-point k-mesh for the optics, 129 bands, k·p interpolation between the k-points): 3.0 min on 4 vCPUs (Intel Xeon)."]}}